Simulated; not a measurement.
{"formula": "Fe2Co2Ni2GaAl", "space_group": "P-4m2", "property": "relaxed structure and formation energy", "method": {"name": "r²SCAN", "program": "dft", "known_error": "On magnetic metals in our tests, it missed measured formation enthalpies by 0.08 eV per atom and volumes by 2% on average. Its competing phases and elements may have used any of our builds. Put on one zero, their energies agreed within 0.13 meV per atom in nine of ten, but about one magnetic run in fifty ended in another state."}, "notes": ["A learned potential took the relaxation's first steps, and DFT finished it. No distortion of lower symmetry was looked for, except any that an order of spins or orbitals brings, so the crystal may be unstable against one.", "The hull is built from a list of measured and predicted phases of these elements, in the same method. Most of those were relaxed by a learned potential and then loosely by DFT, which in a few left the potential's cell as it was.", "In our tests the cohesive energies of 22 transition metals missed by 0.4 eV per atom on average, and a compound carries its elements' errors in proportion.", "The states at the Fermi level are averaged over about 0.1 eV.", "A label such as Fe1 counts that element's sites, in the structure's order.", "Our list of phases has no other structure of this formula, so none was compared.", "r²SCAN puts the magnetic metals Cr, Fe and Co too low in energy beside many of their compounds, so one that has been made can seem unstable, most of all where that element is among its competing phases. In our tests, the formation energies of CoSb, Co₂P, Zr₂Co, HfCo₂, FeGe, FeSi and Cr₃Si lay about 0.1 to 0.2 eV per atom above measured ones, but those of Pt's alloys with Cr or Fe (CrPt₃, FePt, FePt₃ and Fe₃Pt) lay about as far below.", "r²SCAN can give a metal moments that are too large, or that the real one lacks, and can choose the wrong order."], "values": {"formation_energy_eV_per_atom": -0.318, "energy_above_hull_meV_per_atom": 61, "cohesive_energy_eV_per_atom": 4.63, "band_gap_eV": 0.0, "states_at_fermi_level_per_eV_per_atom": 0.46, "unenhanced_sommerfeld_coefficient_mJ_per_K2_per_mol_of_atoms": 1.08, "density_g_per_cm3": 7.85, "volume_Å3_per_atom": 11.73, "magnetic_order": "ferromagnetic", "kind_of_order_is_decided_in_this_method": true, "net_moment_μB_per_formula_unit": 10.72, "dimensions_of_bonding": 3, "is_polar": false, "nearest_neighbours_Å": {"Co–Ga": 2.48, "Fe–Co": 2.48, "Fe–Ni": 2.48, "Ni–Al": 2.48}, "neighbours": {"Fe1": "4 Co at 2.48 Å, 4 Ni at 2.48 Å, 4 Ga at 2.86 Å and 2 Al at 2.87 Å", "Fe2": "4 Ni at 2.48 Å, 4 Co at 2.48 Å, 4 Al at 2.86 Å and 2 Ga at 2.87 Å", "Co": "4 Fe at 2.48 Å, 2 Al at 2.48 Å, 2 Ga at 2.48 Å and 6 Ni (5 at 2.86 and 1 at 2.87 Å)", "Ni": "4 Fe at 2.48 Å, 2 Al at 2.48 Å, 2 Ga at 2.48 Å and 6 Co (5 at 2.86 and 1 at 2.87 Å)", "Ga": "4 Co at 2.48 Å, 4 Ni at 2.48 Å and 6 Fe (4 at 2.86 and 2 at 2.87 Å)", "Al": "4 Ni at 2.48 Å, 4 Co at 2.48 Å and 6 Fe (4 at 2.86 and 2 at 2.87 Å)"}, "lowest_mixture_of_other_formulas": [{"formula": "FeCo", "space_group": "Pm-3m", "share_of_atoms": 0.5, "formation_energy_eV_per_atom": -0.219, "structure_is_from": "the Materials Project"}, {"formula": "NiAl", "space_group": "Pm-3m", "share_of_atoms": 0.25, "formation_energy_eV_per_atom": -0.676, "structure_is_from": "the Materials Project"}, {"formula": "NiGa", "space_group": "P6/mmm", "share_of_atoms": 0.25, "formation_energy_eV_per_atom": -0.402, "structure_is_by_analogy": true}], "energy_above_that_mixture_meV_per_atom": 61}, "structure": {"cell": {"a": 4.044, "c": 5.737}, "sites": [["Fe", "1a", 0, 0, 0], ["Fe", "1c", 0.5, 0.5, 0.5], ["Co", "2g", 0, 0.5, 0.2503], ["Ni", "2g", 0, 0.5, 0.7493], ["Ga", "1b", 0.5, 0.5, 0], ["Al", "1d", 0, 0, 0.5]], "relaxed_in": "r²SCAN", "before_relaxation": {"source": "a calculated one from the Open Quantum Materials Database", "space_group": "P-4m2", "cell": {"a": 4.053, "c": 5.733}, "sites": [["Fe", "1a", 0, 0, 0], ["Fe", "1c", 0.5, 0.5, 0.5], ["Co", "2g", 0, 0.5, 0.2506], ["Ni", "2g", 0, 0.5, 0.7495], ["Ga", "1b", 0.5, 0.5, 0], ["Al", "1d", 0, 0, 0.5]]}}, "notes_on_the_results": {"notes": ["The formation energy is relative to ferromagnetic bcc Fe, ferromagnetic fcc Co (lower in r²SCAN than its usual form), ferromagnetic fcc Ni, α-Ga and fcc Al.", "The NiGa in the mixture lies 41 meV per atom below a measured form, which is in space group Pm-3m (COD 1523760)."]}, "run_times": {"relaxation_and_ground_state": ["The learned potential PET-OMat, first guess at the structure, which DFT may not use (8 atoms): 9 s on 4 vCPUs (AMD EPYC).", "r²SCAN single point, 12 runs (8 atoms): from 10 s (360 k-points, light settings) to 39 s (864 k-points, spin-polarised) on 4 vCPUs (AMD EPYC), summing to 4.3 min.", "r²SCAN single point, 8 runs (16 atoms, spin-polarised): from 11 s (180 k-points, light settings) to 39 s (200 k-points, light settings) on 16 vCPUs (AMD EPYC), summing to 2.7 min.", "r²SCAN relaxation, 3 runs (spin-polarised, 5 steps): from 13 s (8 atoms, 392 k-points) to 49 s (16 atoms, 200 k-points) on 16 vCPUs (AMD EPYC), summing to 1.7 min.", "r²SCAN single point with band energies (8 atoms, 864 k-points, bands at 205 k-points, spin-polarised): 22 s on 16 vCPUs (AMD EPYC).", "r²SCAN single point with band energies (8 atoms, 864 k-points, bands at 6 k-points, spin-polarised): 37 s on 4 vCPUs (AMD EPYC).", "Together these used 97 vCPU-minutes."]}}